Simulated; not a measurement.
{"formula": "RbTlVCl4", "space_group": "I4mm", "property": "orbital make-up of the electronic states", "method": {"name": "r²SCAN+U+rVV10 (U = 1 eV on V), with Löwdin's projections of the states", "program": "our DFT code", "known_error": "In our tests on eleven compounds of Cr to Ni, VASP's U, which acts on other orbitals than our DFT code's, gave the d states 1 to 9 points more of the valence edge, in one made the lowest empty state another band's, and moved the d states' centre up by up to 0.4 eV and the anion's p down by up to 0.6 in the five where those were compared, while another choice of orbitals often changes a share by 10 to 60% of itself."}, "notes": ["Our DFT code projects the states on free atoms' orbitals, made orthogonal by Löwdin's method, and our own script averages over energy, so counts and shares are approximate.", "A shell's centre is the mean energy of the middle 80% of its filled states, over all its element's atoms, and its marks are the means around their 10% and 90% points. Its count includes its share of the bonds, so a formally empty shell has one too.", "Energies are from the valence-band top, and states are counted down to −17 eV. A shell may have gaps between its marks, so its centre is a mean and needn't be a level. Weight in a distant band can pull a mark far out, and the centre too.", "The U lowers the filled states of the shell that it acts on and raises the empty ones, so these figures depend on its size.", "The shares of the highest filled and the lowest empty state are means over any states that are degenerate with them. Those within 0.3 eV can differ, since a flatter band nearby can outweigh that state.", "The rest of the states lies in shells that aren't named, such as most elements' outer s, or in no orbital, as between the atoms. Most metals' empty p shells aren't projected on, so their neighbours' counts and shares take in part of that weight.", "These states are calculated without spin–orbit coupling, which would split Rb 4p and Tl 6p.", "The remaining notes are on the crystal's structure and ground state.", "In our tests on five chlorides and bromides, the gap in r²SCAN with a U was up to 1.5 eV too narrow.", "With spin–orbit coupling a gap in r²SCAN+U+rVV10 is usually too narrow, so it needn't be nearer the real one than the gap without.", "r²SCAN+U+rVV10 can choose the wrong magnetic order, or give one to a crystal that really has none."], "structure": {"cell": {"a": 4.919, "c": 15.935}, "sites": [["Rb", "2a", 0, 0, 0], ["Tl", "2a", 0, 0, 0.2858], ["V", "2a", 0, 0, 0.6436], ["Cl", "2a", 0, 0, 0.4859], ["Cl", "2a", 0, 0, 0.8001], ["Cl", "4b", 0, 0.5, 0.145]], "relaxed_in": "r²SCAN+U+rVV10 (U = 1 eV on V)", "starting_structure": "a calculated one from the Alexandria database"}, "values": {"filled_shells": {"Rb 4p": {"electrons_per_atom": 6.0, "centre_eV": -10.45, "lower_mark_eV": -10.5, "upper_mark_eV": -10.4}, "Tl 6s": {"electrons_per_atom": 2.0, "centre_eV": -4.42, "lower_mark_eV": -5.8, "upper_mark_eV": -2.0}, "Tl 6p": {"electrons_per_atom": 0.7, "centre_eV": null, "lower_mark_eV": null, "upper_mark_eV": -2.3}, "V 3d": {"electrons_per_atom": 3.6, "centre_eV": -0.97, "lower_mark_eV": -4.5, "upper_mark_eV": -0.1}, "Cl 3p": {"electrons_per_atom": 5.6, "centre_eV": -3.31, "lower_mark_eV": -5.0, "upper_mark_eV": -2.2}}, "shares_within_0.3_eV_of_the_valence_band_top_percent": {"V 3d": 84, "Cl 3p": 13, "Tl 6p": 1, "the rest": 1}, "shares_within_0.3_eV_of_the_conduction_band_bottom_percent": {"V 3d": 69, "Tl 6p": 16, "Cl 3p": 5, "the rest": 10}, "shares_of_the_highest_filled_state_percent": {"V 3d": 83, "Cl 3p": 16}, "shares_of_the_lowest_empty_state_percent": {"V 3d": 90, "Cl 3p": 2, "the rest": 8}}, "ground_state": {"method": "r²SCAN+U+rVV10", "program": "our DFT code", "energy_above_hull_meV_per_atom": 33, "magnetic_order": "antiferromagnetic"}, "notes_on_the_results": {"notes": ["Part of Tl 6p lies far down, among the s bands, which pull its lower mark down to −15.7 eV, and can pull its centre too, which comes out at −5.88 eV, so neither is given as a value.", "The highest energy at which Rb 4p holds most of the states is −10.37 eV, and the next band begins 4.30 eV above that."]}, "run_times": {"this_property": ["Our DFT code, r²SCAN+U+rVV10 single point with density of states (14 atoms, 4×4×4 k-mesh, 648-point k-mesh for the density of states, spin-polarised): 1.9 min on 16 vCPUs (Intel Xeon)."]}}